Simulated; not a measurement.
{"formula": "Y3MgIr8", "space_group": "R3m", "property": "plasma frequency and Fermi velocity", "method": {"name": "r²SCAN", "program": "The DFT code and BoltzTraP2 26.3.1", "known_error": "In our tests on 28 metals, its plasma frequencies missed the measured ones by 13% in the median and were mostly too high, most of all in the magnets Fe and FeSn, at 1.7 and 2.6 times the measured."}, "notes": ["BoltzTraP2 interpolated the bands from 728 irreducible k-points. The sums over the Fermi surface are at 300 K, without spin–orbit coupling. The plasma frequency is Drude's, unscreened. All electrons are taken to have one mean free path λ, which isn't calculated. Correlations that make electrons heavier are left out."], "structure": {"cell": {"a": 5.295, "c": 25.957}, "sites": [["Y", "3a", 0, 0, 0], ["Y", "3a", 0, 0, 0.1272], ["Y", "3a", 0, 0, 0.5066], ["Mg", "3a", 0, 0, 0.6295], ["Ir", "3a", 0, 0, 0.315], ["Ir", "3a", 0, 0, 0.8152], ["Ir", "9b", 0.1671, 0.8329, 0.398], ["Ir", "9b", 0.1669, 0.8331, 0.8993]], "relaxed_in": "r²SCAN", "starting_structure": "a calculated one from the Alexandria database"}, "values": {"plasma_frequency_eV": 2.79, "rms_fermi_velocity_1e5_m_per_s": 2.61, "resistivity_times_mean_free_path_1e-16_ohm_m2": 18.0, "lowest_plasma_frequency_eV": 2.63, "highest_plasma_frequency_eV": 2.87, "resistivity_times_mean_free_path_along_best_axis_1e-16_ohm_m2": 17.0, "resistivity_times_mean_free_path_along_worst_axis_1e-16_ohm_m2": 20.2}, "ground_state": {"method": "r²SCAN", "program": "dft", "energy_above_hull_meV_per_atom": 7, "magnetic_order": "none"}, "notes_on_the_results": {"notes": ["The plasma frequency is 2.87 eV in the ab plane and 2.63 along c, with a root mean square of 2.79. On their own k-mesh, these sums have 0.77 states per eV and atom at the Fermi level.", "The resistivity times λ is 17.0 × 10⁻¹⁶ Ω m² in the ab plane and 20.2 along c, with a harmonic mean of 18.0."]}, "run_times": {"this_property": ["r²SCAN single point with band energies (12 atoms, 256 k-points, bands at 48 k-points): 30 s on 4 vCPUs (AMD EPYC).", "r²SCAN single point with band energies, 6 runs (12 atoms, 256 k-points): from 13 s (bands at 132 k-points) to 43 s (bands at 728 k-points) on 16 vCPUs, summing to 3.2 min.", "BoltzTraP2, band interpolation and Boltzmann transport, 4 runs (12 atoms, 7 bands): from 3 s (48 irreducible k-points) to 6 s (728 irreducible k-points) on 4 vCPUs (Intel Xeon), summing to 16 s.", "Together these used 55 vCPU-minutes."]}}